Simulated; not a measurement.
{"fragment": "CHCHCCH", "formula": "C4H3", "face": "NiSi(010)", "about": "Part of a network of reactions for the thermal atomic layer deposition of NiSi on itself. The slab was cut from the crystal at rev-vdW-DF2's lattice (a = 5.156, b = 3.364, c = 5.600 Å), and is 6.7 Å thick, with its lowest 40% of atoms held and Ni and Si outermost. In rev-vdW-DF2 its surface energy is 16% above that of the lowest face that was tried, (111), at chemical potentials midway between those of the film's equilibria with its two neighbouring solids. In rev-vdW-DF2's tests of this slab with Cl, CO and an adatom, a finer k-mesh than the energies' moved an energy of adsorption by up to 0.01 eV (0.9%), a wider cell (where the site was the same) by 0.05 eV (3.9%), and more held layers by 0.03 eV (2.3%), where the percentages are of those energies' mean size. Large adsorbates in the wide cell also shift the top atoms sideways, by up to 0.5 Å, which those tests don't cover. ", "method": "Plane-wave PAW DFT. rev-vdW-DF2 made the structures and vibrations, from starts that learned potentials proposed, and r²SCAN+rVV10, optB88-vdW and RPBE are single points on those structures. optB88-vdW is close kin to rev-vdW-DF2, so their agreement shows little, and RPBE has no dispersion, so it binds large fragments too weakly. A star marks what is adsorbed. Each fragment is alone in its cell on a clean face, where a film that grows is crowded and rough. Energies are electronic, with no zero-point energy unless they say so. The slab is Ni40Si40, with its lowest 32 atoms held, in a cell of 1.16 nm² by 22.5 Å, with a dipole correction. Its k-mesh is 2×2 shifted for structures and 3×3 shifted for energies, which are extrapolated from a Gaussian smearing of 0.2 eV. Each energy had a search for lower electronic states. rev-vdW-DF2's also tested for a magnet, and the other methods have spin only where it found one. Free molecules and solids were relaxed in rev-vdW-DF2 too, in cells and meshes of their own, and each method has one cutoff for them and the slab. Atoms count as bonded within 1.22 times the sum of their covalent radii plus 0.1 Å, and hollows of different stacking aren't told apart. Wavenumbers are with the slab held still, so by the reduced mass the stretch of a bond to one of its atoms is too low, by up to about half where that atom is much the lighter.", "search": "The learned potential PET-MAD relaxed 112 starts, which were made by docking it at random sites. It then tried 64 changes to the lowest. Another learned potential relaxed 144 more starts. DFT relaxed 2 of the proposed structures.", "known_errors": ["Against 9 binding energies of H, O and small molecules on Ru, Rh and Ir, derived from measurements, the mean absolute error was 0.33 eV (29% of the mean size) in rev-vdW-DF2, 0.49 (43%) in r²SCAN+rVV10, 0.33 (29%) in optB88-vdW and 0.29 (25%) in RPBE. In rev-vdW-DF2, all of them were too strong. RPBE's error is mostly that of NH₃ and two alkanes, which it binds too weakly or not at all. In rev-vdW-DF2, 7 differences between them of over 0.2 eV (0.61 on average) were 25% off, and 100% had the right sign. So rev-vdW-DF2 missed our pass mark (0.2 eV and 25%, with differences under 50% off and 85% right in sign). Trends between faces are barely tested. No measured case had a halogen, a precursor or a large ligand, or was on Mo or a compound.", "A random 75 early fragments were searched again, about three times as hard and from another seed. In rev-vdW-DF2 that found a state over 0.1 eV lower (3% of a mean formation energy) in 6 of them, by at most 0.8 eV. The larger ones among them had had about 50 to 65 starts on PET-MAD, where later ones have 112."], "first_starts_that_became_something_else_on_PET-MAD": {"cyclo[C(CH)CHCH]*": 1, "[C]1[CH]2[CH][CH]12*": 1}, "formation_energy_eV": {"reaction": "4 CH4(g) → CHCHCCH* + 6.5 H2(g)", "rev-vdW-DF2": 4.01, "r²SCAN+rVV10": 4.3, "optB88-vdW": 3.96, "RPBE": 5.22, "range": "1.26 eV, 29% of their mean size (0.34 eV without RPBE)", "signs": "agree"}, "in_rev-vdW-DF2": {"bonded": "C to 1 Ni and 1 Si; C to 1 Si (×2)", "bonds_to_the_slab_Å": {"C1–Si(s)": [1.87], "C1–Ni(s)": [2.21], "C3–Si(s)": [1.91], "C6–Si(s)": [1.89]}, "own_bonds_Å": {"C1–H2": 1.1, "C1–C3": 1.39, "C3–C4": 1.46, "C4–H5": 1.1, "C4–C6": 1.36, "C6–H7": 1.1}, "bader_charge_e": -2.07, "bader_charges_e": {"C1": -0.77, "H2": 0.05, "C3": -0.68, "C4": -0.02, "H5": 0.04, "C6": -0.72, "H7": 0.04}, "work_function_eV": {"clean": 5.01, "with_it": 4.58}, "d_band_centre_of_the_bonded_atoms_when_clean_eV": -1.77, "largest_move_of_a_slab_atom_Å": 0.15, "poses_and_their_eV_above_it_on_the_structures_mesh": [["C to 1 Ni and 1 Si; C to 1 Si (×2)", 0.0], ["C to 1 Si (×3)", 0.28]], "structure_Å": "C1 0.00 0.00 1.50; H2 0.50 -0.26 2.45; C3 -0.57 1.26 1.34; C4 -0.50 2.37 2.29; H5 -0.51 2.13 3.36; C6 -0.42 3.66 1.87; H7 -0.39 4.45 2.62; Si(s) 0.10 -1.12 0.01; Ni(s) 1.47 0.73 0.02; Si(s) -1.83 1.56 -0.07; Si(s) 0.06 4.11 0.10"}, "run_times": ["a search for a fragment's poses with the learned potential PET-MAD (87 atoms): 471 s on 16 vCPUs (AMD EPYC).", "relaxations with a learned potential, and not DFT (87 atoms): 20 s on one shared H100.", "rev-vdW-DF2 relaxation of a slab, 3 runs (80 to 87 atoms): 40 to 105 s each on 16 vCPUs (AMD EPYC, Intel Xeon).", "rev-vdW-DF2 single point on a slab, with a search for lower electronic states, 3 runs (80 to 87 atoms): 25 to 399 s each on 16 vCPUs (AMD EPYC, Intel Xeon).", "r²SCAN+rVV10 single point on a slab, with a search for lower electronic states, 2 runs (80 to 87 atoms): 160 to 243 s each on 16 vCPUs (Intel Xeon).", "optB88-vdW single point on a slab, with a search for lower electronic states, 2 runs (80 to 87 atoms): 48 to 56 s each on 16 vCPUs (AMD EPYC, Intel Xeon).", "RPBE single point on a slab, with a search for lower electronic states, 2 runs (80 to 87 atoms): 28 to 68 s each on 16 vCPUs (AMD EPYC, Intel Xeon).", "rev-vdW-DF2 force constants of an adsorbate by finite differences in the DFT code, 2 runs (87 atoms): 246 to 903 s each on 16 vCPUs (AMD EPYC, Intel Xeon)."]}